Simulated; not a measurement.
{"material": "amorphous Sb₂₄Ge₂₀Se₃₀Te₂₆", "family": "selector and phase-change alloys", "design": {"base": "Ge", "second": "Se", "second_percent": 30, "third": "Sb", "third_percent": 24, "fourth": "Te", "fourth_percent": 26}, "nominal_atomic_percent": {"Ge": 20.0, "Sb": 24.0, "Se": 30.0, "Te": 26.0}, "method": "One cell of this glass, which learned potentials quenched from the melt and DFT then relaxed. One cell's values scatter about the glass's. The melts were cooled under a load, which was chosen to bring six trial glasses near their measured densities. So fast a quench leaves more disorder than a real glass has, and the composition may really crystallise or unmix. VASP then calculated the cells in r²SCAN+rVV10 at one k-point, without spin. A cell counts as relaxed if no force is over 0.15 eV/Å. A learned potential proposes how the ions follow a strain or a field, and directions in which it slides are pinned. That can leave one cell's modulus a fifth too high. The moduli are Voigt's averages, an upper bound. Neighbours are counted within 0.4 Å of the sum of their covalent radii but not across four-membered rings, and their means are over the atoms. The mean bond length averages each kind of bond's median. The formation energy is from the elements' crystals and molecules, whose runs had their own cutoff and k-meshes, with no correction. The electrons' responses are plain r²SCAN's. The spectrum is of independent electrons on a finer mesh, with the empty bands raised by HSE06's shift. Tauc's line is fitted where α is 100,000 to 400,000 per cm. The index is at 1550 nm, from that spectrum alone. The index leaves out the defects' absorption, below the Tauc gap or under 0.25 eV in r²SCAN. A nearly gapless cell's index can be a fifth from the others'.", "check_against_measurements": {"summary": "Against measurements on chalcogenide films and glasses, this method's mean error, and its root-mean-square error in a change, were: density 3% low and 4% (32 cases, and 1 with no value); Young's modulus 14% low and 20% (32 cases); index 7% high and 11% (18 cases); dielectric constant κ 4% high and 24% (8 cases, and 2 with no value); Tauc gap 22% low and 29% (27 cases). Over amorphous materials of all sorts, they were 1% high and 2% for 50 bond lengths, and 1% high and 13% for 53 coordination numbers. Between like materials the Tauc gap did no better than predicting no change. There were too few cases to judge dielectric constant κ. No formation energy or thermal conductivity was compared.", "properties": {"density": {"bar": "met", "least_change_taken_as_resolved": "10%"}, "Young's modulus": {"bar": "missed, with an error in a change of 20%, against a bar of 13% and 44% for predicting no change", "least_change_taken_as_resolved": "22%"}, "refractive index": {"bar": "missed, with an error in a change of 11%, against a bar of 3.5% and 22% for predicting no change", "least_change_taken_as_resolved": "13%"}, "mean bond length": {"bar": "missed, with an error in a change of 2.7% among films, against a bar of 2% and 22% for predicting no change", "least_change_taken_as_resolved": "4%"}, "mean coordination number": {"bar": "missed, with an error in a change of 13% (15% among films), against a bar of 10% and 69% for predicting no change", "least_change_taken_as_resolved": "17%"}}, "failed": {"Tauc gap, between like materials": "an error in a change of 29%, against a bar of 9% and 24% for predicting no change"}}, "atoms_in_the_cell": {"Ge": 20, "Sb": 24, "Se": 30, "Te": 26}, "density_g_per_cm3": 5.341, "youngs_modulus_gpa": 23.449, "mean_coordination": 2.68, "mean_bond_length_angstrom": 2.686, "formation_energy_ev_per_atom": -0.074, "bulk_modulus_gpa": 16.67, "shear_modulus_gpa": 9.264, "failures": [], "structure_from_the_learned_potential": {"cubic_cell_side_angstrom": 14.517, "positions_angstrom": {"Ge": [[2.559, 10.841, 3.005], [2.848, 14.217, 1.883], [14.456, 13.002, 0.843], [5.448, 4.324, 0.737], [0.603, 13.963, 3.048], [11.426, 12.88, 13.57], [7.438, 12.285, 11.267], [7.601, 0.79, 6.72], [9.089, 5.692, 2.393], [0.014, 4.483, 12.232], [2.786, 3.728, 5.48], [9.143, 6.288, 7.284], [10.658, 3.238, 9.994], [7.138, 1.618, 9.947], [5.303, 11.767, 0.8], [2.146, 7.123, 4.3], [0.114, 13.403, 10.155], [10.547, 8.774, 11.07], [11.671, 12.772, 5.93], [7.677, 13.644, 0.214]], "Sb": [[3.533, 6.039, 12.391], [6.796, 8.336, 11.113], [11.385, 0.401, 2.281], [14.031, 2.438, 10.299], [5.56, 1.219, 12.06], [5.359, 7.972, 2.266], [1.411, 0.558, 6.553], [12.803, 6.716, 3.177], [10.959, 2.585, 7.404], [11.892, 3.18, 1.606], [8.818, 9.928, 14.305], [6.404, 9.218, 7.39], [8.106, 13.569, 4.652], [13.85, 10.197, 5.08], [14.16, 10.362, 12.207], [5.849, 1.601, 3.166], [2.601, 10.532, 6.866], [3.449, 2.44, 10.433], [10.002, 9.516, 3.939], [12.834, 6.571, 8.937], [3.409, 13.959, 8.564], [1.429, 4.012, 1.485], [2.874, 6.035, 8.093], [8.142, 2.665, 13.909]], "Se": [[7.673, 10.261, 9.508], [11.72, 5.23, 10.881], [4.287, 1.451, 1.036], [1.816, 3.45, 7.638], [3.487, 1.616, 4.691], [1.14, 12.791, 5.056], [12.684, 8.206, 11.971], [10.143, 0.61, 4.702], [0.942, 0.653, 11.573], [4.372, 12.742, 3.029], [13.592, 1.121, 3.679], [10.167, 4.205, 14.385], [8.972, 7.265, 12.019], [6.434, 4.094, 3.024], [12.75, 12.254, 11.093], [8.37, 3.613, 10.631], [9.609, 12.221, 0.997], [3.425, 5.651, 1.382], [10.763, 4.243, 3.66], [4.594, 12.351, 6.928], [12.162, 11.673, 3.667], [11.957, 8.236, 5.271], [2.131, 13.041, 14.392], [6.587, 10.441, 12.955], [11.802, 1.63, 11.363], [6.993, 6.884, 8.402], [13.123, 0.203, 14.372], [3.78, 9.477, 4.698], [8.25, 1.153, 1.568], [10.036, 10.915, 11.949]], "Te": [[0.64, 4.57, 4.176], [10.825, 7.79, 1.462], [8.416, 3.354, 6.531], [0.805, 7.603, 6.656], [13.092, 10.817, 0.304], [5.375, 1.816, 7.857], [8.282, 7.291, 4.835], [14.275, 5.853, 0.087], [13.528, 0.123, 8.148], [8.752, 14.354, 8.908], [4.59, 5.544, 5.795], [2.512, 3.445, 12.981], [0.459, 8.385, 2.442], [4.854, 13.154, 11.457], [1.922, 11.634, 9.818], [3.963, 8.881, 8.803], [1.166, 6.532, 10.849], [9.211, 11.49, 6.286], [13.08, 11.049, 7.608], [3.564, 9.547, 0.738], [9.135, 0.23, 12.678], [7.079, 10.272, 2.34], [10.649, 8.445, 8.427], [5.018, 4.841, 10.278], [12.468, 4.864, 6.766], [6.681, 6.686, 0.107]]}}, "structure_relaxed_by_dft": {"cubic_cell_side_angstrom": 14.625, "positions_angstrom": {"Ge": [[2.464, 10.953, 3.045], [2.863, 14.464, 1.986], [14.531, 13.278, 0.936], [5.368, 4.316, 0.819], [0.591, 14.198, 3.159], [11.4, 12.837, 13.789], [7.608, 12.532, 11.201], [7.745, 0.456, 6.432], [9.125, 5.71, 2.077], [0.081, 4.341, 12.424], [2.841, 3.781, 5.448], [9.12, 6.624, 6.745], [10.768, 3.291, 10.099], [7.268, 1.577, 9.916], [5.153, 11.913, 0.739], [2.108, 7.057, 4.429], [0.031, 13.55, 10.199], [10.784, 8.905, 11.29], [11.802, 12.687, 5.993], [7.767, 13.666, 0.42]], "Sb": [[3.411, 6.055, 12.646], [6.903, 8.588, 11.197], [11.551, 0.48, 2.361], [14.121, 2.504, 10.375], [5.708, 1.301, 12.061], [5.273, 8.069, 2.186], [1.298, 0.467, 6.626], [12.902, 6.648, 2.971], [10.85, 2.884, 7.432], [12.003, 3.281, 1.763], [8.75, 9.878, 14.412], [6.459, 9.595, 7.413], [8.186, 13.078, 4.629], [13.88, 10.024, 4.965], [14.34, 10.503, 12.378], [5.932, 1.611, 3.309], [2.662, 10.719, 6.883], [3.801, 2.657, 10.324], [10.078, 9.459, 3.713], [12.923, 6.677, 9.116], [3.421, 14.119, 8.637], [1.383, 3.924, 1.489], [2.967, 6.086, 8.15], [8.327, 2.545, 14.136]], "Se": [[7.87, 10.413, 9.535], [11.929, 5.206, 11.043], [4.422, 1.461, 1.121], [1.949, 3.614, 7.662], [3.576, 1.631, 4.804], [1.099, 12.926, 5.107], [12.924, 8.319, 12.238], [9.849, 0.411, 5.043], [0.911, 0.669, 11.571], [4.31, 12.821, 3.031], [13.654, 1.161, 3.925], [10.528, 3.927, 14.336], [9.051, 7.506, 12.259], [6.618, 4.07, 2.987], [12.869, 12.299, 11.2], [8.513, 3.487, 10.845], [9.701, 12.148, 1.047], [3.439, 5.382, 2.019], [10.657, 4.427, 3.653], [4.606, 12.586, 6.928], [12.323, 11.692, 3.671], [11.946, 8.12, 5.107], [2.066, 13.442, 14.544], [6.562, 10.53, 12.982], [11.895, 1.579, 11.346], [6.975, 7.115, 7.923], [13.077, 0.383, 0.102], [3.73, 9.577, 4.696], [8.462, 1.102, 1.719], [10.14, 11.001, 12.262]], "Te": [[0.586, 4.571, 4.23], [10.942, 7.818, 1.213], [8.39, 4.048, 6.806], [0.865, 7.657, 6.841], [13.3, 10.986, 0.396], [5.476, 2.088, 8.029], [8.135, 7.349, 4.224], [14.529, 5.943, 0.089], [13.525, 0.127, 8.172], [8.722, 14.262, 8.905], [4.624, 5.648, 5.767], [2.615, 3.43, 13.258], [0.492, 8.311, 2.443], [4.996, 13.309, 11.437], [1.915, 11.852, 9.836], [4.067, 9.132, 8.849], [1.159, 6.283, 10.867], [9.452, 11.122, 6.287], [13.374, 11.057, 7.528], [3.403, 9.699, 0.716], [9.081, 0.069, 12.855], [6.93, 10.374, 2.274], [10.62, 8.313, 8.719], [5.218, 5.095, 10.677], [12.752, 4.863, 6.987], [6.515, 6.759, 0.035]]}}, "run_times": ["melt and quench on a learned NEP in LAMMPS, and an anneal on PET-MAD-S 1.6, 6 runs (100 atoms): 1,027 to 1,486 s each on 4 vCPUs (AMD EPYC).", "r²SCAN+rVV10 relaxation in VASP, 6 runs (100 atoms): 648 to 1,396 s each on 16 vCPUs (AMD EPYC, Intel Xeon).", "r²SCAN response to a field in VASP, 3 runs (100 atoms): 1,289 to 8,052 s each on 16 vCPUs (AMD EPYC, Intel Xeon).", "r²SCAN+rVV10 elastic constants in VASP, 6 runs (100 atoms): 562 to 1,783 s each on 16 vCPUs (AMD EPYC, Intel Xeon).", "HSE06 levels in VASP, 4 runs (100 atoms): 126 to 1,272 s each on 16 vCPUs (AMD EPYC, Intel Xeon).", "r²SCAN optical spectrum in VASP, 4 runs (100 atoms): 570 to 1,769 s each on 16 vCPUs (AMD EPYC, Intel Xeon).", "r²SCAN+rVV10 force constants in VASP, 2 runs (100 atoms): 463 to 729 s each on 16 vCPUs (AMD EPYC, Intel Xeon).", "r²SCAN response to a field in VASP, with no result: 6,880 s on 16 vCPUs (AMD EPYC)."]}